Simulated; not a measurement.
{"formula": "LaAl2Ge2", "space_group": "P-3m1", "property": "plasma frequency and Fermi velocity", "method": {"name": "r²SCAN", "program": "The DFT code and BoltzTraP2 26.3.1", "known_error": "In our tests on 28 metals, its plasma frequencies missed the measured ones by 13% in the median and were mostly too high, most of all in the magnets Fe and FeSn, at 1.7 and 2.6 times the measured."}, "notes": ["BoltzTraP2 interpolated the bands from 558 irreducible k-points. The sums over the Fermi surface are at 300 K, without spin–orbit coupling. The plasma frequency is Drude's, unscreened. All electrons are taken to have one mean free path λ, which isn't calculated. Correlations that make electrons heavier are left out."], "values": {"plasma_frequency_eV": 4.43, "rms_fermi_velocity_1e5_m_per_s": 6.99, "resistivity_times_mean_free_path_1e-16_ohm_m2": 18.4, "lowest_plasma_frequency_eV": 1.92, "highest_plasma_frequency_eV": 5.25, "resistivity_times_mean_free_path_along_best_axis_1e-16_ohm_m2": 13.4, "resistivity_times_mean_free_path_along_worst_axis_1e-16_ohm_m2": 71.7}, "structure": {"cell": {"a": 4.286, "c": 7.069}, "sites": [["La", "1a", 0, 0, 0], ["Al", "2d", "1/3", "2/3", 0.3643], ["Ge", "2d", "1/3", "2/3", 0.7271]], "relaxed_in": "r²SCAN", "starting_structure": "a measured one from the Crystallography Open Database"}, "ground_state": {"method": "r²SCAN", "program": "dft", "energy_above_hull_meV_per_atom": 0, "magnetic_order": "none"}, "notes_on_the_results": {"notes": ["The plasma frequency is 5.25 eV in the ab plane and 1.92 along c, with a root mean square of 4.43.", "The resistivity times λ is 13.4 × 10⁻¹⁶ Ω m² in the ab plane and 71.7 along c, with a harmonic mean of 18.4."]}, "run_times": {"this_property": ["r²SCAN single point with band energies, 4 runs (5 atoms, 450 k-points): from 5 s (bands at 94 k-points) to 9 s (bands at 320 k-points) on 4 vCPUs (AMD EPYC), summing to 28 s.", "r²SCAN single point with band energies (5 atoms, 450 k-points, bands at 558 k-points): 5 s on 16 vCPUs (AMD EPYC).", "BoltzTraP2, band interpolation and Boltzmann transport, 3 runs (5 atoms, 2 bands): from 6 s (558 irreducible k-points) to 8 s (238 irreducible k-points) on 4 vCPUs (Intel Xeon), summing to 21 s.", "Together these used 4.6 vCPU-minutes."]}}